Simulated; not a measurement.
{"formula": "MnPt9Ga2", "space_group": "P4/mmm", "property": "magnetocrystalline anisotropy and orbital moments", "method": {"name": "r²SCAN with spin–orbit coupling, in the projected form, by second variation, summed by tetrahedra", "program": "dft", "known_error": "On 20 ferromagnetic metals in our tests, given their measured structures and orders, it had the measured easy direction for 16 and the anisotropy constant within a factor of two for 10, but another order can reverse its sign. r²SCAN has no unique form for spins that can tilt. On 60 random magnets with small cells, in the DFT code but with smearing, older PAW data and coarser k-meshes, the spin–orbit part in its multicollinear form, which we trust less, differed from the projected form's by a median of 21%, and had the other sign for 6. In the projected form, second variation came within 10% of self-consistent runs for 56 of the 58 of those that had both."}, "notes": ["The anisotropy field is 2K/M, the magnetic hardness is √(K/μ₀M²), and the bound on the energy product is for a coercivity as large as that field.", "With so heavy an element, second variation can be a third off a self-consistent result.", "The anisotropy is for 0 K, and includes the dipolar energy. We haven't tested the orbital moments against measurements.", "An element's sites are numbered as they come in the structure.", "The remaining notes are on the crystal's structure and ground state.", "r²SCAN can give a metal moments that are too large, or that the real one lacks, and can choose the wrong order."], "structure": {"cell": {"a": 3.911, "c": 11.728}, "sites": [["Mn", "1a", 0, 0, 0], ["Pt", "1c", 0.5, 0.5, 0], ["Pt", "2e", 0, 0.5, 0.5], ["Pt", "2h", 0.5, 0.5, 0.3341], ["Pt", "4i", 0, 0.5, 0.1672], ["Ga", "2g", 0, 0, 0.3331]], "relaxed_in": "r²SCAN", "starting_structure": "a calculated one from the Alexandria database"}, "values": {"anisotropy_constant_MJ_per_m3": 0.13, "anisotropy_energy_meV_per_magnetic_atom": 0.15, "easy_axis": "c", "direction_is_clear_of_the_k_point_error": true, "anisotropy_field_T": 1.1, "magnetic_hardness_parameter": 1.33, "bound_on_the_energy_product_kJ_per_m3": 18, "spin_magnetisation_T": 0.3, "orbital_moments_μB": {"spins along c": {"Mn": 0.024, "Pt1": 0.018, "Pt2": -0.008, "Pt3": 0.0, "Pt4": 0.007}, "spins along a": {"Mn": 0.031, "Pt1": 0.008, "Pt2": -0.003, "Pt3": 0.003, "Pt4": 0.003}}}, "ground_state": {"method": "r²SCAN", "program": "dft", "energy_above_hull_meV_per_atom": 23, "magnetic_order": "ferromagnetic"}, "notes_on_the_results": {"notes": ["Spin–orbit coupling is added to the collinear state by second variation. In r²SCAN the spin moments within atomic spheres are Mn 4.09, Pt1 0.16, Pt3 0.03, Pt4 0.11 μB.", "The easy axis is c. Spins at right angles to it, along a, cost 0.145 meV per magnetic atom more, so K = 0.130 MJ/m³, to within about 0.064 from the k-points and how they are summed. Within the plane, a is easier than [110] by 0.098 meV per magnetic atom.", "In meV per magnetic atom, the energy along a less that along c is made of +0.240 from spin–orbit coupling in second variation with smearing, −0.016 from removing the smearing and −0.079 from the dipolar fields between the atoms (without a sample's shape). Half the change in each element's spin–orbit energy is Mn +0.077, Pt +0.036, Ga +0.013. That splits what two elements cause together equally between them, and would add up to the first part if second order were exact. Here the shares add up to +0.126, which is far from it, so they are at best a rough guide to which element causes the anisotropy.", "Orbital moments are means over a site's atoms, projected on orthogonalised (Löwdin) atomic orbitals, in second variation, and positive where parallel to the atom's spin.", "The dipolar part is summed over the spin density of the run without spin–orbit coupling. It leaves out each atom's field on itself, taking an atom to be all the points that lie nearest to it.", "In its projected form, r²SCAN sees the spin density only along the direction that is being tested, so a tilt of the spins away from that direction has no exchange field.", "By the DFT code's own check, second variation's spin–orbit part may be off even in sign, through terms of higher order in the coupling or too coarse a k-mesh.", "The finest k-mesh has 5,400 points. The directions' energies are summed on it by tetrahedra, which have no smearing but converge more slowly with the k-mesh. The density, the spin and orbital moments and the elements' shares have a Gaussian smearing of 0.1 eV. The PAW data and the cutoff, of 627 eV, are the defaults of the DFT code."]}, "run_times": {"this_property": ["r²SCAN single point (12 atoms, 200 k-points, spin-polarised): 35 s on 4 vCPUs (Intel Xeon).", "NumPy and SciPy, dipolar sum over the spin density: 9 s on 4 vCPUs (Intel Xeon).", "r²SCAN single point with force-theorem magnetic anisotropy, continued from the converged state, 2 runs (12 atoms, 200 k-points, spin-polarised): 4.0 min (1,600-point k-mesh for the non-self-consistent bands) and 8.9 min (5,400-point k-mesh for the non-self-consistent bands) on 4 vCPUs (Intel Xeon).", "Together these used 55 vCPU-minutes."]}}